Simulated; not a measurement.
{"formula": "RaTi(PO4)2", "space_group": "C2/m", "property": "spin–orbit splittings at the band edges", "method": {"name": "r²SCAN with spin–orbit coupling", "program": "dft", "known_error": "In our tests on 11 semiconductors with no atom heavier than tellurium, r²SCAN's split-off energies were typically 5% under the measured ones (in Carrier and Wei, arXiv:cond-mat/0403409), while its gaps are usually too narrow, and its spin splittings have had only one test against measurement (Sakano et al., arXiv:1205.3005)."}, "notes": ["The bands, and so the gap, were made self-consistent with spin–orbit coupling, with no atom moved.", "The crystal has an inversion, which with time reversal keeps every level twofold, so no band's spins are split.", "Coordinates of k are in the reciprocal axes of the conventional cell.", "The remaining notes are on the crystal's structure and ground state.", "Nearly all the compounds of Ra from which the hull is built are copies of like elements' compounds, so a missing competing phase is likelier than usual.", "In a wide-gap oxide of Ti, V, Nb, Ta, Mo or W, the gap in r²SCAN is typically 0 to 15% below the measured edge of absorption, by our tests."], "structure": {"cell": {"a": 8.391, "b": 5.212, "c": 7.92, "beta": 94.28}, "sites": [["Ra", "2a", 0, 0, 0], ["Ti", "2c", 0, 0, 0.5], ["P", "4i", 0.364, 0, 0.7033], ["O", "4i", 0.2202, 0, 0.5722], ["O", "4i", 0.3186, 0, 0.885], ["O", "8j", 0.0333, 0.2596, 0.3263]], "relaxed_in": "r²SCAN", "starting_structure": "a guess, made by putting other elements into another crystal's structure, with its cell estimated from like compounds, by learned potentials and a fit to DFT's volumes"}, "values": {"r²SCAN_gap_without_the_coupling_eV": 3.14, "r²SCAN_gap_with_the_coupling_eV": 3.14, "valence_top_at": "zone-boundary point k = (0, 0, 0.5)", "conduction_bottom_at": "Γ", "valence_spin_splitting_meV": 0, "valence_spin_splitting_coefficient_α_eV_Å": 0, "conduction_spin_splitting_meV": 0, "conduction_spin_splitting_coefficient_α_eV_Å": 0}, "ground_state": {"method": "r²SCAN", "program": "dft", "energy_above_hull_meV_per_atom": 0, "magnetic_order": "none"}, "notes_on_the_results": {"notes": ["Without the coupling, neither edge is a threefold level that lies clear of the other bands, so no split-off energy is given."]}, "run_times": {"this_property": ["r²SCAN+SOC single point with band energies (12 atoms, 48 k-points, with a search for the band edges over many further k-points): 1.7 min on 16 vCPUs (Intel Xeon)."]}}